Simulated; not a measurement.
{"formula": "AgCuAl2Te4", "space_group": "I-42m", "property": "effective masses", "method": {"name": "r²SCAN+rVV10 without spin–orbit coupling or phonons, as the bare bands' conductivity masses, averaged over each edge's carriers at 300 K", "program": "The DFT code and BoltzTraP2 26.3.1", "known_error": "In our tests against HSE06 with spin–orbit coupling, r²SCAN's mean masses were 8% off for the electrons of 12 semiconductors and 13% off for the holes of nine, which were mostly too light."}, "notes": ["A carrier's mass is the harmonic mean over directions.", "The distance to the next band is the least at one k-point, among the states within 0.1 eV of the edge.", "Spin–orbit coupling on its heavy atoms can change the masses markedly.", "Spin–orbit coupling splits a degenerate valence top, and can make the holes' density-of-states mass lighter.", "The remaining notes are on the crystal's structure and ground state.", "r²SCAN+rVV10 puts Cu's and Ag's filled d levels too high, so such a compound's gap is typically 0.6 to 1.1 eV too narrow, and can close.", "With spin–orbit coupling a gap in r²SCAN+rVV10 is usually too narrow, so it needn't be nearer the real one than the gap without."], "structure": {"cell": {"a": 6.072, "c": 12.382}, "sites": [["Ag", "2a", 0, 0, 0], ["Cu", "2b", 0, 0, 0.5], ["Al", "4d", 0, 0.5, 0.25], ["Te", "8i", 0.2368, 0.2368, 0.3747]], "relaxed_in": "r²SCAN+rVV10", "starting_structure": "a calculated one from the Alexandria database"}, "values": {"electron_mass_mₑ": 0.17, "electron_masses_by_direction_mₑ": {"in the ab plane": 0.16, "along c": 0.22}, "electron_density_of_states_mass_mₑ": 0.17, "effective_density_of_conduction_states_at_300_K_per_cm3": 1.7e+18, "conduction_bottom_at": "Γ", "distance_to_the_next_conduction_band_eV": 0.57, "hole_mass_mₑ": 0.52, "hole_masses_by_direction_mₑ": {"in the ab plane": 0.5, "along c": 0.57}, "hole_density_of_states_mass_mₑ": 1.2, "effective_density_of_valence_states_at_300_K_per_cm3": 3.2e+19, "valence_top_at": "Γ", "distance_to_the_next_valence_band_eV": 0.0}, "ground_state": {"method": "r²SCAN+rVV10", "program": "dft", "energy_above_hull_meV_per_atom": 22, "magnetic_order": "none"}, "notes_on_the_results": {"notes": ["Two bands meet at the valence top."]}, "run_times": {"this_property": ["r²SCAN+rVV10 single point with band energies (8 atoms, 36 k-points, bands at 30 k-points): 13 s on 4 vCPUs (AMD EPYC).", "r²SCAN+rVV10 single point with band energies, 5 runs (8 atoms, 36 k-points): from 10 s (bands at 142 k-points) to 20 s (bands at 255 k-points) on 16 vCPUs, summing to 78 s.", "BoltzTraP2, band interpolation and Boltzmann transport (8 atoms, 4 bands, 648 irreducible k-points): 15 s on 4 vCPUs (AMD EPYC).", "Together these used 23 vCPU-minutes."]}}